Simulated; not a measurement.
{"formula": "Hf3Co8Pd", "space_group": "R3m", "property": "relaxed structure and formation energy", "method": {"name": "r²SCAN", "program": "dft", "known_error": "On magnetic metals in our tests, it missed measured formation enthalpies by 0.08 eV per atom and volumes by 2% on average. Its competing phases and elements may have used any of our builds. Put on one zero, their energies agreed within 0.13 meV per atom in nine of ten, but about one magnetic run in fifty ended in another state."}, "notes": ["A learned potential took the relaxation's first steps, and DFT finished it. No distortion of lower symmetry was looked for, except any that an order of spins or orbitals brings, so the crystal may be unstable against one.", "The values with spin–orbit coupling rest on a further run, with no atom moved and the spins started along c. All the others leave it out.", "The hull is built from a list of measured and predicted phases of these elements, in the same method. Most of those were relaxed by a learned potential and then loosely by DFT, which in a few left the potential's cell as it was.", "In our tests the cohesive energies of 22 transition metals missed by 0.4 eV per atom on average, and a compound carries its elements' errors in proportion.", "The states at the Fermi level are averaged over about 0.1 eV.", "A label such as Hf1 counts that element's sites, in the structure's order.", "Our list of phases has no other structure of this formula, so none was compared.", "r²SCAN puts the magnetic metals Cr, Fe and Co too low in energy beside many of their compounds, so one that has been made can seem unstable, most of all where that element is among its competing phases. In our tests, the formation energies of CoSb, Co₂P, Zr₂Co, HfCo₂, FeGe, FeSi and Cr₃Si lay about 0.1 to 0.2 eV per atom above measured ones, but those of Pt's alloys with Cr or Fe (CrPt₃, FePt, FePt₃ and Fe₃Pt) lay about as far below.", "r²SCAN can give a metal moments that are too large, or that the real one lacks, and can choose the wrong order."], "values": {"formation_energy_eV_per_atom": -0.276, "energy_above_hull_meV_per_atom": 36, "cohesive_energy_eV_per_atom": 5.36, "band_gap_eV": 0.0, "states_at_fermi_level_per_eV_per_atom": 0.83, "unenhanced_sommerfeld_coefficient_mJ_per_K2_per_mol_of_atoms": 1.97, "density_g_per_cm3": 11.56, "volume_Å3_per_atom": 13.33, "magnetic_order": "ferromagnetic", "kind_of_order_is_decided_in_this_method": true, "net_moment_μB_per_formula_unit": 10.39, "formation_energy_with_spin_orbit_eV_per_atom": -0.279, "band_gap_with_spin_orbit_eV": 0.0, "states_at_fermi_level_with_spin_orbit_per_eV_per_atom": 0.84, "dimensions_of_bonding": 3, "is_polar": true, "nearest_neighbours_Å": {"Co–Co": 2.38, "Hf–Co": 2.73, "Co–Pd": 2.77}, "neighbours": {"Hf1": "12 Co (3 at 2.73, 3 at 2.82 and 6 at 2.91 Å), 3 Pd at 2.90 Å and 1 Hf at 3.06 Å", "Hf2": "12 Co (6 at 2.82, 3 at 2.83 and 3 at 2.85 Å) and 4 Hf (3 at 3.05 and 1 at 3.06 Å)", "Hf3": "12 Co (6 at 2.74, 3 at 2.88 and 3 at 2.99 Å), 1 Pd at 2.82 Å and 3 Hf at 3.05 Å", "Co1": "6 Co (3 at 2.39 and 3 at 2.43 Å), 3 Hf at 2.82 Å and 3 Pd at 2.84 Å [icosahedron]", "Co2": "6 Co (3 at 2.41 and 3 at 2.42 Å) and 6 Hf (3 at 2.85 and 3 at 2.88 Å) [icosahedron]", "Co3": "6 Co at 2.39 to 2.43 Å, 1 Pd at 2.77 Å and 5 Hf (2 at 2.82, 2 at 2.91 and 1 at 2.99 Å) [icosahedron]", "Co4": "6 Co at 2.38 to 2.47 Å, 4 Hf (1 at 2.73, 2 at 2.74 and 1 at 2.83 Å) and 2 Pd at 2.88 Å [icosahedron]", "Pd": "12 Co (3 at 2.77, 3 at 2.84 and 6 at 2.88 Å) and 4 Hf (1 at 2.82 and 3 at 2.90 Å)"}, "lowest_mixture_of_other_formulas": [{"formula": "Hf6Co23", "space_group": "Fm-3m", "share_of_atoms": 0.758, "formation_energy_eV_per_atom": -0.211, "structure_is_from": "the Materials Project"}, {"formula": "HfCo", "space_group": "Pm-3m", "share_of_atoms": 0.131, "formation_energy_eV_per_atom": -0.412, "structure_is_from": "the Materials Project"}, {"formula": "HfPd3", "space_group": "P6_3/mmc", "share_of_atoms": 0.111, "formation_energy_eV_per_atom": -0.881, "structure_is_from": "the Materials Project"}], "energy_above_that_mixture_meV_per_atom": 36}, "structure": {"cell": {"a": 4.848, "c": 23.576}, "sites": [["Hf", "3a", 0, 0, 0], ["Hf", "3a", 0, 0, 0.1297], ["Hf", "3a", 0, 0, 0.5142], ["Co", "3a", 0, 0, 0.32], ["Co", "3a", 0, 0, 0.8184], ["Co", "9b", 0.1664, 0.8336, 0.402], ["Co", "9b", 0.17, 0.83, 0.9015], ["Pd", "3a", 0, 0, 0.6339]], "relaxed_in": "r²SCAN", "before_relaxation": {"source": "a calculated one, made by putting other elements into a structure from the Materials Project or the Crystallography Open Database and relaxing it with the learned potential PET-OMat", "space_group": "R3m", "cell": {"a": 4.831, "c": 23.675}, "sites": [["Hf", "3a", 0, 0, 0], ["Hf", "3a", 0, 0, 0.1297], ["Hf", "3a", 0, 0, 0.5145], ["Co", "3a", 0, 0, 0.3184], ["Co", "3a", 0, 0, 0.8186], ["Co", "9b", 0.1664, 0.8336, 0.4023], ["Co", "9b", 0.1682, 0.8318, 0.9013], ["Pd", "3a", 0, 0, 0.6344]]}}, "notes_on_the_results": {"notes": ["The formation energy is relative to hcp Hf, ferromagnetic fcc Co (lower in r²SCAN than its usual form) and fcc Pd (ferromagnetic in r²SCAN, unlike the real metal; the moments lower that metal by about 10 meV per Pd atom)."]}, "run_times": {"relaxation_and_ground_state": ["The learned potential PET-OMat, first guess at the structure, which DFT may not use (12 atoms): 7 s on 4 vCPUs (Intel Xeon).", "r²SCAN single point, 10 runs (12 atoms): from 24 s (64 k-points, spin-polarised) to 90 s (256 k-points, spin-polarised, light settings) on 4 vCPUs, summing to 8.3 min.", "r²SCAN single point, 18 runs (spin-polarised): from 23 s (24 atoms, 128 k-points, light settings) to 68 s (24 atoms, 392 k-points) on 16 vCPUs, summing to 13 min.", "r²SCAN relaxation, 6 runs (spin-polarised): from 29 s (12 atoms, 256 k-points, 6 steps) to 64 s (24 atoms, 128 k-points, 8 steps) on 16 vCPUs (AMD EPYC), summing to 4.2 min.", "r²SCAN single point (12 atoms, 256 k-points, spin-polarised, light settings): 2.8 min on 4 vCPUs (Intel Xeon).", "r²SCAN single point with band energies (12 atoms, 784 k-points, bands at 154 k-points, spin-polarised): 70 s on 16 vCPUs (AMD EPYC).", "r²SCAN single point with density of states (12 atoms, 108 k-points, 864-point k-mesh for the density of states, spin-polarised): 21 s on 16 vCPUs (Intel Xeon).", "r²SCAN+SOC single point with density of states (12 atoms, 108 k-points, 864-point k-mesh for the density of states): 56 s on 16 vCPUs (AMD EPYC).", "Together these used 5.9 vCPU-hours."]}}